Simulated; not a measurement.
{"formula": "Ca2TiO4", "space_group": "I4/mmm", "property": "point defect", "of": {"defect": "Ti vacancy"}, "method": {"name": "r²SCAN supercell at one k-point, searched from several starting structures in PBEsol, corrected for its size, and set against HSE06's band edges", "program": "VASP 6.6.1, with our DFT code for the band edges and the permittivity, and pydefect 0.10.1 for the correction"}, "notes": ["Charges from +2 to −4 were calculated, in a supercell of 63 atoms whose images lie 10.0 Å apart. There, at one mean-value k-point, away from Γ, VASP relaxed 24 defect structures with PBEsol, and then, with r²SCAN, the best at each charge that the defect held. A relaxation stops, often at its first step in the second functional, once it is predicted to gain under 4 meV more in the first or 8 meV in the second, and that gain is counted. One that runs out of steps may have up to 50 meV left. The size correction (after Kumagai and Oba) uses a static permittivity of 21 to over 200 by axis.", "The remaining notes are on the crystal's structure and ground state.", "The gap in r²SCAN is typically 20 to 30% too narrow, by our tests."], "caution": "Some of these results are doubtful; see the notes after them.", "structure": {"cell": {"a": 3.817, "c": 11.887}, "sites": [["Ca", "4e", 0, 0, 0.3538], ["Ti", "2a", 0, 0, 0], ["O", "4c", 0, 0.5, 0], ["O", "4e", 0, 0, 0.1657]], "relaxed_in": "r²SCAN", "starting_structure": "a calculated one from the Materials Project"}, "values": {"stable_charges": null, "transition_levels": null, "formation_energy_with_fermi_level_at_valence_band_top_eV": null, "formation_energy_with_fermi_level_in_mid_gap_eV": null}, "ground_state": {"method": "r²SCAN", "program": "our DFT code", "energy_above_hull_meV_per_atom": 43, "magnetic_order": "none"}, "notes_on_the_results": {"notes": ["The band edges are HSE06's, by our DFT code, 3.4 eV apart. Aligned by the mean electrostatic potential, HSE06's valence-band top lies 0.66 eV below r²SCAN's, and its conduction-band bottom 0.43 eV above r²SCAN's, whose gap is 2.35 eV with the supercell's settings. Unless it is said below, a deep level stays put while those edges move, so its depth changes by that edge's shift.", "The defect's levels aren't settled, since at a charge of 0, −1, −2 and −3 the whole cell rearranged. Started from the same rearrangement, the perfect supercell falls by 0.38 eV in PBEsol, so at the search's rough settings the crystal itself isn't stable.", "The study goes on without counting those runs of the defect, so none of the numbers below is settled. That leaves no calculated state at a charge of 0 and −1, though one there may be stable. It may lie far lower, so any formation energy below may be far too high, and any charge beyond those that were calculated is a guess. As the Fermi level rises through the gap, the defect's charge goes from 0 to −1, then −2, then −4. (0/−1) isn't settled: at a charge of 0, a state that holds its hole may be missing. (−1/−2) isn't settled: at a charge of −1, a state that holds its hole may be missing. (−2/−4) lies 1.41 eV above the valence-band top and 2.03 eV below the conduction-band bottom. It takes more than one electron at once (negative U), and there the charge −3 lies 0.44 eV higher. It isn't known whether the defect can turn positive.", "At a charge of −4, its 6 nearest O (at first 1.91 to 1.97 Å away) move about 0.1 Å outwards. At a charge of −2, its 6 nearest O (at first 1.91 to 1.97 Å away) move by up to 0.4 Å outwards and 0.3 Å inwards, and two O have formed a bond of 1.50 Å.", "Formation energy, not settled: 3.27 eV with the Fermi level in mid-gap (7.32 eV or less at the valence-band top and −3.61 eV at the conduction-band bottom), under the conditions of growth that favour the defect most, with a chemical potential, counted from the element at 0 K, of −8.60 eV for Ti, in equilibrium with O₂ gas at 1000 K and 1 bar, solid CaO from the Materials Project and solid CaTiO₃ from the Materials Project. Under the conditions that favour it least, it costs 8.18 eV more. Where the energy is below zero, the defect would form until it had moved the Fermi level. These energies put the crystal 39 meV per atom above its competing phases of other formulas, so it is taken as level with them, which narrows the chemical potentials' range or fixes them.", "At a charge of −3 the defect can capture a hole from the valence-band top, which frees 1.85 eV. Its luminescence isn't settled, since its levels aren't, so these numbers are only for information. The atoms then move, by 9.9 amu^½ Å in mass-weighted distance, and give 1.78 eV to phonons, so the emission peaks at 0.07 eV. Of that relaxation, 0.15 eV is the correction for the cell's size, mostly for the ions' polarisation beyond it. The motion and its forces are only those within the cell. By the forces that set off that motion, the phonons' mean energy is 7 meV, and so the Huang–Rhys factor is 256. That makes the band 0.26 eV wide at half its height in the cold, and 0.72 eV at 300 K. The two states' parabolas cross 0.00 eV up, which is the classical barrier to capture without light. Any error in HSE06's gap passes into these energies. This capture is at the level (−2/−3), 1.85 eV above the valence-band top and 1.59 eV below the conduction-band bottom. That isn't among the levels above, since the state at a charge of −3 misses being stable by 0.44 eV where it comes nearest. In that state, with one unpaired electron and 65% of the atoms' spin on two O, its 6 nearest O (at first 1.91 to 1.97 Å away) move about 0.1 Å outwards.", "At a charge of +2, 0, −1, −2 and −3 at least one starting structure didn't settle, or rearranged the whole cell, and is left out. At a charge of −2 or above, the vacancy's holes can bond the anions around it in many ways. So further starting structures brought those anions together, or moved one towards the empty site. The most promising new structures, if any, were also relaxed in r²SCAN, and count where it finds them clearly lower. A still lower one isn't ruled out. Not every starting structure settled in the search for a distortion that traps a hole at a charge of −4, so a lower state at a charge of −3 may have been missed.", "These further numbers aren't settled. States at a charge of 0, −1 and −2 aren't counted, since the whole cell rearranged. If they are counted, then by r²SCAN's own states, at 0, −1, −2, −3 and −4, the metastable (−1/−2) lies 0.92 eV above the valence-band top, (0/−2) lies 1.34 eV above the valence-band top, (−2/−4) lies 1.68 eV above the valence-band top, the metastable (0/−1) lies 1.67 eV below the conduction-band bottom and the uncounted state at a charge of −1 misses being stable by 0.42 eV. A rearranged cell's energy may include the 0.38 eV that the perfect supercell gains too. At a charge of −3 the search for a trapped hole found one that is bound by 1.02 eV, but without the hole that structure relaxes in PBEsol to 0.61 eV below the counted one at −4. The distortion that traps the hole costs 1.19 eV, so that its light would peak at 1.22 eV.", "The remaining notes are on the crystal's structure and ground state.", "The crystal lies 43 meV per atom above another structure of this formula, one built by analogy with a form of Ca₂GeO₄, in space group Pnma."], "on_the_method": {"known_error": "This sort of defect wasn't checked systematically, but donors' levels deeper than 0.1 eV were 0.4 eV from measured ones on average, and anion vacancies' 0.6 eV; formation energies were 0.5 eV off for Schottky and Frenkel pairs, nearly all in halides, and a like calculation of neutral oxygen vacancies was 0.8 eV off."}}, "run_times": {"this_property": ["Our DFT code, r²SCAN single point (7 atoms, 100 k-points): 5 s on 4 vCPUs (AMD EPYC).", "Our DFT code, HSE06 single point with band energies (7 atoms, 147 k-points, bands at 2 k-points): 22 s on 16 vCPUs (AMD EPYC).", "Our DFT code, r²SCAN single point with band energies (7 atoms, 243 k-points, bands at 4 k-points): 7 s on 4 vCPUs (AMD EPYC).", "Our DFT code, r²SCAN DFPT Γ-point phonons, permittivity and Born charges with their ground state (7 atoms, 200 k-points, further k-points of its own for the field's response): 13 s on 16 vCPUs (AMD EPYC).", "pydefect, finite-size charge corrections, 26 runs: 2 to 6 s each on 4 vCPUs, summing to 64 s.", "Its runs, timed or not, include those on the perfect crystal, and any on an element, but not those behind its hull of competing phases."]}}